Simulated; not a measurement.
{"formula": "RbNa3Pa4O12", "space_group": "Im-3", "property": "electric field gradients and quadrupole couplings", "method": {"name": "r²SCAN", "program": "dft", "known_error": "In our tests on 74 crystals, 83 quadrupole couplings of various elements lay typically 10% from the measured ones, and within 25% four times in five, though small ones can be far off."}, "notes": ["The gradients are for atoms at rest. Vzz is the tensor's principal value of largest size. A coupling is the size of eQVzz/h, for the isotope's tabulated quadrupole moment Q (Stone, IAEA, INDC(NDS)-0833, 2021). The gradients are calculated with harder PAW data than usual, which can change the gradients at elements other than Pa by about a tenth.", "Spin–orbit coupling is left out, which can move the gradients at and beside Pa. In our tests it moved some heavy elements' by next to nothing, and Bi's in Bi₂Se₃ by over half.", "The remaining notes are on the crystal's structure and ground state.", "Few compounds of Pa have been made, so a missing competing phase is likelier than usual.", "Where empty 5f levels set the gap, that in r²SCAN can be far narrower than a hybrid functional's, and we haven't tested it against measurement.", "With spin–orbit coupling a gap in r²SCAN is usually too narrow, so it needn't be nearer the real one than the gap without."], "structure": {"cell": {"a": 8.453}, "sites": [["Rb", "2a", 0, 0, 0], ["Na", "6b", 0, 0.5, 0.5], ["Pa", "8c", 0.25, 0.25, 0.25], ["O", "24g", 0, 0.2009, 0.2938]], "relaxed_in": "r²SCAN", "starting_structure": "a calculated one from the Alexandria database"}, "values": {"sites": {"Rb": {"Vzz_1e21_V_per_m2": 0.0}, "Na": {"Vzz_1e21_V_per_m2": 2.03, "asymmetry": 0.01, "isotope": "23Na", "quadrupole_coupling_size_MHz": 5.11, "highest_NQR_line_MHz": 2.55}, "Pa": {"Vzz_1e21_V_per_m2": 8.63, "asymmetry": 0.0, "Vzz_axis": "along ⟨111⟩"}, "O": {"Vzz_1e21_V_per_m2": 0.149, "asymmetry": 0.71, "isotope": "17O", "quadrupole_coupling_size_MHz": 0.092, "highest_NQR_line_MHz": 0.026}}}, "ground_state": {"method": "r²SCAN", "program": "dft", "energy_above_hull_meV_per_atom": 15, "magnetic_order": "none"}, "notes_on_the_results": {"notes": ["Among the atoms of Pa, Vzz lies along 4 different directions."]}, "run_times": {"this_property": ["r²SCAN single point with electric field gradients (20 atoms, 5×5×5 k-mesh, 800 eV cutoff): 77 s on 4 vCPUs (Intel Xeon)."]}}